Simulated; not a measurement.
{"step": "SiBr3CH3* → SiBr3* + CH3*", "face": "TaSi₂(10-12)", "about": "Part of a network of reactions for the thermal atomic layer deposition of TaSi2 on itself. The slab was cut from the crystal at rev-vdW-DF2's lattice (a = 4.800, c = 6.586 Å), and is 7.6 Å thick, with its lowest 52% of atoms held and Si outermost. In rev-vdW-DF2 it had the lowest surface energy of 24 endings of 6 low-index faces that aren't polar, each in its smallest cell, at chemical potentials midway between those of the film's equilibria with its two neighbouring solids. In rev-vdW-DF2's tests of this slab with Cl, CO and an adatom, a finer k-mesh than the energies' moved an energy of adsorption by up to 0.009 eV (0.6%), a wider cell (where the site was the same) by 0.01 eV (0.7%), and more held layers by 0.06 eV (3.8%), where the percentages are of those energies' mean size.", "method": "Plane-wave PAW DFT in our DFT code. rev-vdW-DF2 made the structures and vibrations, from starts that learned potentials proposed, and r²SCAN+rVV10, optB88-vdW and RPBE are single points on those structures. optB88-vdW is close kin to rev-vdW-DF2, so their agreement shows little, and RPBE has no dispersion, so it binds large fragments too weakly. A star marks what is adsorbed. Each fragment is alone in its cell on a clean face, where a film that grows is crowded and rough. Energies are electronic, with no zero-point energy unless they say so. The slab is Ta27Si60, with its lowest 45 atoms held, in a cell of 1.53 nm² by 27.5 Å, with a dipole correction. Its k-mesh is 2×2 shifted for structures and 3×3 shifted for energies, which are extrapolated from a Gaussian smearing of 0.2 eV. Each energy had a search for lower electronic states. rev-vdW-DF2's also tested for a magnet, and the other methods have spin only where it found one. Wavenumbers are with the slab held still, so by the reduced mass the stretch of a bond to one of its atoms is too low, by up to about half where that atom is much the lighter. Reactants and products are each at their lowest found, and apart, from runs that aren't among those timed here. For a metal complex that any cycle doses, a whole silane, H2, O2, O3 and N2O, that is only among the forms in which it lands from the gas. Free molecules and solids were relaxed in rev-vdW-DF2 too, in cells and meshes of their own, and each method has one cutoff for them and the slab. Atoms count as bonded within 1.22 times the sum of their covalent radii plus 0.1 Å, and hollows of different stacking aren't told apart.", "search": "The learned potential PET-MAD began 36 scans and 80 guesses with the bonds half made, and refined the lowest. Another learned potential climbed from 32 copies of the lowest tops. DFT tried 2 of the lowest paths, and a lower one may exist. Moves between sites and conformers are taken to be faster than the step. One calculator jumped between all these structures, which is the likely cause of any warning on its trajectory's energy.", "known_errors": ["Against 15 barriers of small molecules on Ru, Rh, Ir and NiAl, derived from measurements (three are those of functionals that match molecular beams, one of them RPBE), the mean absolute error was 0.41 eV (46% of the mean size) in rev-vdW-DF2, 0.50 (55%) in r²SCAN+rVV10, 0.35 (39%) in optB88-vdW and 0.16 (18%) in RPBE. On average rev-vdW-DF2 put the 7 from the gas 0.56 eV (77%) too low, the 5 splittings on the surface 0.29 eV (31%) too low and the 3 recombinations 0.28 eV (22%) too high. In rev-vdW-DF2, 29 differences between them of over 0.2 eV (0.87 on average) were 58% off, and 86% had the right sign. So rev-vdW-DF2 missed our pass mark (0.2 eV and 25%, with differences under 50% off and 85% right in sign). RPBE met it. Trends between faces are barely tested. No measured case had a halogen, a precursor or a large ligand, or was on Mo or a silicide.", "A random 162 steps were searched again on PET-MAD alone, about three times as hard and from another seed. In rev-vdW-DF2 its top was over 0.1 eV lower (about 14% of a typical barrier) in 24, and that much higher in 11. Only 10 of the lower ones were converged saddles that lead to the products, and those were at most 0.5 eV lower.", "As a test of the program alone, VASP made r²SCAN+rVV10 single points on the same structures for 1099 steps of smaller fragments without spin. Its barriers differed from our DFT code's by a mean 0.004 eV (0.6% of their mean size), and by at most 0.03."], "outcome": "On the lowest proposed path DFT couldn't converge this step's saddle, so the barrier is only an estimate, which may be too high or too low. The top is no stationary point: DFT relaxed it with its reacting coordinates held where PET-MAD's path was highest, and with springs on any other bond within the adsorbate that was about to part. Its distances from the slab were held too, as a first relaxation slid away from that point or was otherwise unsound. ", "reaction_energy_eV": {"rev-vdW-DF2": -0.66, "r²SCAN+rVV10": -0.65, "optB88-vdW": -0.5, "RPBE": -0.11, "range": "0.55 eV, 115% of their mean size (0.16 eV without RPBE)", "signs": "agree"}, "in_rev-vdW-DF2": {"apart": {"SiBr3CH3*": "no bond to the slab", "SiBr3*": "Si to 1 Ta; Br to 1 Ta", "CH3*": "C to 1 Si and 1 Ta; H to 1 Ta"}, "at_the_top": {"bonds_to_the_slab_Å": {"Si5–Si(s)": [2.35], "Br6–Ta(s)": [2.81], "Br7–Ta(s)": [2.75]}, "own_bonds_Å": {"C1–H2": 1.09, "C1–H3": 1.09, "C1–H4": 1.09, "Si5–Br6": 2.56, "Si5–Br7": 2.69, "Si5–Br8": 2.25}, "bader_charge_e": -0.81, "bader_charges_e": {"C1": -0.27, "H2": 0.03, "H3": 0.01, "H4": 0.05, "Si5": 1.02, "Br6": -0.52, "Br7": -0.52, "Br8": -0.61}, "work_function_eV": {"clean": 4.94, "with_it": 4.95}, "d_band_centre_of_the_bonded_atoms_when_clean_eV": 0.61, "largest_move_of_a_slab_atom_Å": 0.23, "wavenumbers_cm-1": "232i 25 31 44 54 76 94 105 118 127 134 149 198 231 286 427 567 669 820 1342 1384 2966 3111 3139"}}, "notes": ["SiBr3CH3* is taken as it lands from the gas, with no full bond from its Si to the slab. A form with one may be much lower, and may be the one in which it lands on another face.", "Past the top further bonds part, to give CH3* + SiBr2* + Br*, so the path doesn't end at the equation's products, and any backward rate follows only from detailed balance.", "In RPBE the reactant lies above the free molecule at this structure, so that method's rates here mean little."], "run_times": ["a search for a fragment's poses with the learned potential PET-MAD (95 atoms): 535 s on 16 vCPUs (AMD EPYC).", "a search for a step's saddles with the learned potential PET-MAD (95 atoms): 3,589 s on 16 vCPUs (AMD EPYC).", "rev-vdW-DF2 search for a saddle and its ends in our DFT code, with the learned potential PET-MAD choosing the steps (95 atoms): 10,393 s on 16 vCPUs (Intel Xeon).", "rev-vdW-DF2 relaxation of a slab in our DFT code (87 atoms): 36 s on 16 vCPUs (AMD EPYC).", "rev-vdW-DF2 single point on a slab in our DFT code, with a search for lower electronic states, 3 runs (87 to 95 atoms): 43 to 578 s each on 16 vCPUs (AMD EPYC).", "r²SCAN+rVV10 single point on a slab in our DFT code, with a search for lower electronic states, 2 runs (87 to 95 atoms): 309 to 636 s each on 16 vCPUs (AMD EPYC, Intel Xeon).", "optB88-vdW single point on a slab in our DFT code, with a search for lower electronic states, 2 runs (87 to 95 atoms): 106 to 206 s each on 16 vCPUs (AMD EPYC, Intel Xeon).", "RPBE single point on a slab in our DFT code, with a search for lower electronic states, 2 runs (87 to 95 atoms): 67 to 106 s each on 16 vCPUs (AMD EPYC, Intel Xeon).", "searches for saddles and their ends with a learned potential, and not DFT (95 atoms): 24 s on one shared H100.", "rev-vdW-DF2 relaxation of a held top in our DFT code, with the learned potential PET-MAD choosing the steps (95 atoms): 305 s on 16 vCPUs (Intel Xeon).", "rev-vdW-DF2 force constants of an adsorbate by finite differences in our DFT code, 2 runs (95 atoms): 912 to 1,512 s each on 16 vCPUs (Intel Xeon)."]}